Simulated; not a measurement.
{"subject": "A step of wet etching: the Si–O bond of Si(OH)₃–OSi(OH)₃, attacked in water by water, helped by F⁻, with 3 further water molecules", "context": "The cluster is a free molecule that stands for one site of SiO₂, with no lattice to hold it. The etchant is met in ammonium fluoride. Clusters and etchants are crossed systematically, so this needn't be a workable etch, and one step's rate isn't a film's etch rate.", "cluster_smiles": "O[Si](O)(O)[O:2][Si:1](O)(O)O", "etchant_smiles": "[OH2:3].[F-]", "numbered_atoms": "1 is the centre, 2 leaves it, and 3 or an atom like it attacks. Protons on N, O, S and halogens are free to move, so the names are of the starting forms.", "total_charge": -1, "method": {"search": "A learned potential (OrbMol-v2), with a correction for the solvent that we fitted to DFT, searched at random for the complexes, intermediates and saddles, with protons passing directly or by way of the other molecules. It kept only paths on which the named etchant breaks the named bond, though a water may bind the centre too, and which leave the cluster's other bonds whole. So an attack by another of the molecules, on another bond or on a capping group may be faster. Most of that search ran on a quicker network that we taught to copy the potential, which then refined the lowest. All structures are closed shells, so no path by way of radicals, or of the solid's own electrons and holes, was searched.", "structures_and_vibrations": "B3LYP-D4 in PySCF, in a C-PCM continuum of water with SMD's radii (but at least 2 Å for metals), then converged the lowest candidates, followed each saddle downhill to both its ends by relaxations in short steps, and gave the vibrations, by differences of its forces. Its basis is def2-SVP on H to F, and def2-TZVP on heavier atoms without the main groups' f functions, with diffuse functions on N, chalcogens and halogens. Every structure, vibration and energy here is from DFT or beyond. ", "energies": "Final energies are single points by PySCF, in the def2-TZVPD basis with density fitting, in SMD's continuum of water at 25 °C, with SMD18's radii for Br and I and at least 2 Å for each metal. Elements past Kr have def2's scalar-relativistic core potentials, and there is no other relativity, no spin–orbit coupling and no counterpoise correction. The second continuum is C-PCM, with 1.2 times the van der Waals radii (1.32 Å for H, and at least 2.4 Å for metals) and no surface tensions. The values in a vacuum are on the same structures. There most ions with two or more negative charges don't bind their last electrons, which only the basis holds in. CCSD(T) is a composite estimate of its basis limit in a vacuum, with ωB97M-V's solvation energy added: Hartree–Fock in quadruple zeta, MP2's correlation extrapolated from triple and quadruple zeta (both by PySCF), and Psi4's DLPNO-CCSD(T) less its local MP2 in triple zeta, with its normal cut-offs, but for a tight one on pairs and looser ones on triples. The bases are jun-cc-pV(n+d)Z for H, B to F and Al to Cl, cc-pwCVnZ for the d block, and aug-cc-pwCVnZ less its highest diffuse shell for the heavier p block, with core potentials from Cu on. The d block's outer cores and the heavier p block's d shells are correlated, and other cores are frozen. On 14 small reactions of ours, the local approximation was 0.014 eV (0.6% of their mean size) from canonical CCSD(T) on average, and at most 0.04 eV (3%), and bound every complex a little too weakly.", "charges_and_bond_orders": "Charges, Wiberg's bond orders (both in intrinsic atomic orbitals) and frontier levels are ωB97M-V's in SMD. Atoms are numbered by their lines in that point's own structure, and angles are in degrees.", "free_energies": "A free energy adds to each method's energy the zero-point and thermal terms of a rigid rotor and harmonic oscillator, with Grimme's free-rotor entropy for soft modes, at 1 mol/L. Each state is the lowest arrangement that was found for it, with no symmetry number or entropy of conformers, so values are for one bond. Changes of conformer and of hydrogen bonds, the moves of protons away from an intermediate's centre or within the reactants' and products' complexes, and a metal's uptake of water are all taken to be fast.", "barriers_and_rates": "The barrier is the largest rise in free energy along the path, from the separate reactants, their complex, or any intermediate that is reached before that rise's top. B3LYP-D4, with estimated thermal terms, judges which minima off the path are so reached. But where such a minimum seemed deep enough to raise the barrier, and its way in lay within about 30 kJ/mol of that top, ωB97M-V at 25 °C settles it for all methods. Every method's barrier is along the path that is lowest by ωB97M-V, which needn't be its own lowest. Rates are Eyring's, with no tunnelling or recrossing. The continuum is that of pure water at 25 °C at every temperature, which is a rough stand-in for a hot or concentrated bath, and its own entropy is counted in the energy. Bringing molecules together costs a gas's entropy here, so a barrier from the separate reactants probably grows too fast with temperature, by roughly 15 kJ/mol in 100 K, and these rates give no reliable activation energy."}, "known_errors": "These calculations missed their check against measurements, in every method. On 31 measured rates of molecules in water, ωB97M-V's barriers are 13 kJ/mol (17%) off on average, which is over a hundredfold in rate. It orders 49 of 53 clearly different pairs of molecules' rates rightly, but its differences are about as far off as the measured ones are large. Against 19 etch rates of Si, Ge and their compounds, each taken as one site's barrier, it's 27 kJ/mol (30%) off, and orders only 16 of 21 clear pairs rightly, so it doesn't predict selectivities. Its 22 activation energies are 30 kJ/mol (51%) too low on average. No molecule tested an oxidation, fluoride's attack on Si, or any bond of Si or Ge but Si–O, and nothing tested HfO₂, ZrO₂, a low-k film or any III–V compound but AlN. For Si–O bonds, ωB97M-V's barriers are 13 kJ/mol (19%) too high on average for four methylsiloxanes with H₃O⁺ and OH⁻, but 30 (30%) too low against six etch rates of silica. Water's own path also runs in such a bath, so a barrier above water's doesn't mean that this etchant slows the step. In our own tests, three new searches in place of the one, with an earlier and less thorough way of following them up, moved 102 barriers by 4 kJ/mol (6%) on average, 13 of them by over 10, and by at most 26. Converging and vibrating the structures again in a triple-zeta basis on every atom moved 21 smaller cases' barriers by 1.2 kJ/mol (1.4%) on average, and by at most 4. The forces leave out the grid's response. Adding it, on a finer grid, moved 34 structures' free energies by 0.3 kJ/mol on average (0.4% of a typical barrier), and by at most 3.", "separate_reactants": {"about": "The zero of every level is the cluster alone at 1 mol/L, and the etchant together with its waters at 1 mol/L, each in the continuum. The etchant's waters are arranged as in a further search, for forms with fewer hydrogen bonds, whose softer vibrations lower the free energy. ", "cluster": {"centre": "Si6", "centre's_charge": 1.98, "centre's_neighbours": [{"atoms": "Si6–O5", "group": "O(Si), which leaves", "length_ang": 1.624, "bond_order": 0.7, "charge": -1.03, "hydrogen_bonds_accepted": 0}, {"atoms": "Si6–O7", "group": "OH", "length_ang": 1.631, "bond_order": 0.75, "charge": -0.92, "hydrogen_bonds_accepted": 0, "angle_from_the_leaving_atom": 113}, {"atoms": "Si6–O8", "group": "OH", "length_ang": 1.633, "bond_order": 0.75, "charge": -0.92, "hydrogen_bonds_accepted": 0, "angle_from_the_leaving_atom": 106}, {"atoms": "Si6–O9", "group": "OH", "length_ang": 1.634, "bond_order": 0.76, "charge": -0.92, "hydrogen_bonds_accepted": 0, "angle_from_the_leaving_atom": 110}], "highest_filled_eV": -11.518, "lowest_empty_eV": 0.468}, "etchant_with_its_waters": {"molecules": "F⁻ + 4 H₂O", "highest_filled_eV": -11.175, "imaginary_modes_counted_as_real_per_cm": ["52i", "10i"]}}, "mechanism": "associative: the centre takes a new group, and the bond breaks afterwards", "lowest_path_found": [{"point": "the reactants' complex", "molecules": "Si₂H₆O₇ + F⁻ + 4 H₂O", "free_energy_at_25_C_kJ_per_mol": {"ωB97M-V": 11.1, "PBE0-D3(BJ)": -1.0, "r²SCAN-D4": -5.2, "LC-ωPBE-D3(BJ)": 14.2, "ωB97M-V in C-PCM": -2.0}, "energy_without_thermal_terms_by_ωB97M-V_kJ_per_mol": -84.2, "centre": "Si6", "centre's_charge": 1.95, "centre's_neighbours": [{"atoms": "Si6–O5", "group": "O(Si), which leaves", "length_ang": 1.625, "bond_order": 0.71, "charge": -1.03, "hydrogen_bonds_accepted": 0}, {"atoms": "Si6–O7", "group": "OH", "length_ang": 1.63, "bond_order": 0.77, "charge": -0.94, "hydrogen_bonds_accepted": 0, "angle_from_the_leaving_atom": 111}, {"atoms": "Si6–O8", "group": "OH", "length_ang": 1.639, "bond_order": 0.74, "charge": -0.92, "hydrogen_bonds_accepted": 0, "angle_from_the_leaving_atom": 111}, {"atoms": "Si6–O9", "group": "OH", "length_ang": 1.63, "bond_order": 0.75, "charge": -0.92, "hydrogen_bonds_accepted": 1, "angle_from_the_leaving_atom": 109}]}, {"point": "saddle 1", "what": "Between the two ends of its descents, Si6–O13 forms and H25 moves from O13 to O10.", "unstable_mode_per_cm": "429i", "that_mode_mostly_changes": ["O13–H25", "O10–H25"], "free_energy_at_25_C_kJ_per_mol": {"ωB97M-V": 73.0, "PBE0-D3(BJ)": 63.7, "r²SCAN-D4": 53.2, "LC-ωPBE-D3(BJ)": 74.6, "ωB97M-V in C-PCM": 64.3}, "energy_without_thermal_terms_by_ωB97M-V_kJ_per_mol": -26.5, "note": "By ωB97M-V, with the thermal terms, it lies under a neighbouring minimum, and so is no barrier from that side.", "centre": "Si6", "centre's_charge": 1.87, "centre's_neighbours": [{"atoms": "Si6–O5", "group": "O(Si), which leaves", "length_ang": 1.667, "bond_order": 0.65, "charge": -1.04, "hydrogen_bonds_accepted": 0}, {"atoms": "Si6–O7", "group": "OH", "length_ang": 1.767, "bond_order": 0.56, "charge": -0.92, "hydrogen_bonds_accepted": 1, "angle_from_the_leaving_atom": 95}, {"atoms": "Si6–O8", "group": "OH", "length_ang": 1.679, "bond_order": 0.71, "charge": -0.92, "hydrogen_bonds_accepted": 0, "angle_from_the_leaving_atom": 119}, {"atoms": "Si6–O9", "group": "OH", "length_ang": 1.695, "bond_order": 0.66, "charge": -0.89, "hydrogen_bonds_accepted": 1, "angle_from_the_leaving_atom": 117}, {"atoms": "Si6–O13", "group": "OH", "length_ang": 1.845, "bond_order": 0.47, "charge": -0.81, "hydrogen_bonds_accepted": 1, "angle_from_the_leaving_atom": 86}], "other_changing_bonds": [{"atoms": "O10–H25", "length_ang": 1.148, "bond_order": 0.48}, {"atoms": "O13–H25", "length_ang": 1.284, "bond_order": 0.35}]}, {"point": "intermediate 1", "what": "an adduct", "molecules": "Si₂H₇O₈⁻ + HF + 3 H₂O", "free_energy_at_25_C_kJ_per_mol": {"ωB97M-V": 75.4, "PBE0-D3(BJ)": 67.2, "r²SCAN-D4": 58.4, "LC-ωPBE-D3(BJ)": 78.2, "ωB97M-V in C-PCM": 63.9}, "energy_without_thermal_terms_by_ωB97M-V_kJ_per_mol": -23.8, "centre": "Si6", "centre's_charge": 1.86, "centre's_neighbours": [{"atoms": "Si6–O5", "group": "O(Si), which leaves", "length_ang": 1.675, "bond_order": 0.64, "charge": -1.03, "hydrogen_bonds_accepted": 0}, {"atoms": "Si6–O7", "group": "OH", "length_ang": 1.771, "bond_order": 0.56, "charge": -0.9, "hydrogen_bonds_accepted": 1, "angle_from_the_leaving_atom": 89}, {"atoms": "Si6–O8", "group": "OH", "length_ang": 1.688, "bond_order": 0.7, "charge": -0.92, "hydrogen_bonds_accepted": 0, "angle_from_the_leaving_atom": 123}, {"atoms": "Si6–O9", "group": "OH", "length_ang": 1.697, "bond_order": 0.66, "charge": -0.88, "hydrogen_bonds_accepted": 1, "angle_from_the_leaving_atom": 118}, {"atoms": "Si6–O13", "group": "OH", "length_ang": 1.815, "bond_order": 0.51, "charge": -0.86, "hydrogen_bonds_accepted": 2, "angle_from_the_leaving_atom": 88}]}, {"point": "saddle 2", "what": "Between the two ends of its descents, Si6–O5 breaks and H22 moves from F11 to O5.", "unstable_mode_per_cm": "186i", "that_mode_mostly_changes": ["F11–H22", "O5–H22"], "free_energy_at_25_C_kJ_per_mol": {"ωB97M-V": 75.7, "PBE0-D3(BJ)": 71.1, "r²SCAN-D4": 61.2, "LC-ωPBE-D3(BJ)": 80.9, "ωB97M-V in C-PCM": 63.1}, "energy_without_thermal_terms_by_ωB97M-V_kJ_per_mol": -21.9, "centre": "Si6", "centre's_charge": 1.88, "centre's_neighbours": [{"atoms": "Si6–O5", "group": "OH(Si), which leaves", "length_ang": 1.923, "bond_order": 0.4, "charge": -0.92, "hydrogen_bonds_accepted": 0}, {"atoms": "Si6–O7", "group": "OH", "length_ang": 1.729, "bond_order": 0.62, "charge": -0.96, "hydrogen_bonds_accepted": 0, "angle_from_the_leaving_atom": 177}, {"atoms": "Si6–O8", "group": "OH", "length_ang": 1.7, "bond_order": 0.63, "charge": -0.86, "hydrogen_bonds_accepted": 2, "angle_from_the_leaving_atom": 85}, {"atoms": "Si6–O9", "group": "OH", "length_ang": 1.662, "bond_order": 0.73, "charge": -0.93, "hydrogen_bonds_accepted": 0, "angle_from_the_leaving_atom": 89}, {"atoms": "Si6–O14", "group": "OH", "length_ang": 1.683, "bond_order": 0.67, "charge": -0.88, "hydrogen_bonds_accepted": 1, "angle_from_the_leaving_atom": 86}], "other_changing_bonds": [{"atoms": "O5–H22", "length_ang": 1.185, "bond_order": 0.43}, {"atoms": "F11–H22", "length_ang": 1.162, "bond_order": 0.39}]}, {"point": "the products' complex", "molecules": "2 SiH₄O₄ + F⁻ + 3 H₂O", "free_energy_at_25_C_kJ_per_mol": {"ωB97M-V": 14.5, "PBE0-D3(BJ)": 5.8, "r²SCAN-D4": -1.1, "LC-ωPBE-D3(BJ)": 19.9, "ωB97M-V in C-PCM": 4.4}, "energy_without_thermal_terms_by_ωB97M-V_kJ_per_mol": -79.7, "centre": "Si6", "centre's_charge": 1.94, "centre's_neighbours": [{"atoms": "Si6–O5", "group": "OH(Si), which leaves", "length_ang": 3.503, "bond_order": 0, "charge": -0.92, "hydrogen_bonds_accepted": 1}, {"atoms": "Si6–O7", "group": "OH", "length_ang": 1.642, "bond_order": 0.73, "charge": -0.92, "hydrogen_bonds_accepted": 1}, {"atoms": "Si6–O8", "group": "OH", "length_ang": 1.635, "bond_order": 0.75, "charge": -0.94, "hydrogen_bonds_accepted": 0}, {"atoms": "Si6–O9", "group": "OH", "length_ang": 1.638, "bond_order": 0.74, "charge": -0.92, "hydrogen_bonds_accepted": 0}, {"atoms": "Si6–O14", "group": "OH", "length_ang": 1.63, "bond_order": 0.77, "charge": -0.95, "hydrogen_bonds_accepted": 0}]}], "barrier": {"at_25_C_kJ_per_mol": {"ωB97M-V": 75.7, "PBE0-D3(BJ)": 72.0, "r²SCAN-D4": 66.4, "LC-ωPBE-D3(BJ)": 80.9, "ωB97M-V in C-PCM": 66.3}, "range_over_the_methods_kJ_per_mol": 14.6, "that_range_as_percent_of_ωB97M-V's_barrier": 19, "by_ωB97M-V_it_runs": "from the separate reactants to saddle 2", "its_parts_by_ωB97M-V_kJ_per_mol": {"energy_in_a_vacuum": -114.5, "the_continuum": 92.6, "zero_point_energy": 20.1, "thermal_enthalpy": -14.6, "minus_T_times_entropy": 92.1}, "the_same_rise_by_the_structures'_B3LYP-D4_kJ_per_mol": 76.6}, "rates": [{"celsius": 25, "barrier_by_ωB97M-V_kJ_per_mol": 75.7, "log10_of_the_rate_per_second_with_1_mol_per_L_of_etchant": {"ωB97M-V": -0.5, "PBE0-D3(BJ)": 0.2, "r²SCAN-D4": 1.2, "LC-ωPBE-D3(BJ)": -1.4, "ωB97M-V in C-PCM": 1.2}, "log10_of_the_dilute_rate_constant_from_the_separate_reactants_by_ωB97M-V_L_per_mol_s": -0.5}, {"celsius": 80, "barrier_by_ωB97M-V_kJ_per_mol": 91.3, "log10_of_the_rate_per_second_with_1_mol_per_L_of_etchant": {"ωB97M-V": -0.6, "PBE0-D3(BJ)": 0.0, "r²SCAN-D4": 1.5, "LC-ωPBE-D3(BJ)": -1.4, "ωB97M-V in C-PCM": 0.9}}], "net_reaction": {"about": "That bond's reaction with the neutral reagent, between separate molecules in the continuum with no explicit water, each at 1 mol/L but for water, which is pure. Against eight measured equilibria, ωB97M-V's net reactions are 28 kJ/mol (109%) too favourable for the four in which HF replaces a borate's OH, and 6 (47%) off on average for the rest.", "smiles": "O + O[Si](O)(O)O[Si](O)(O)O >> O[Si](O)(O)O + O[Si](O)(O)O", "free_energy_at_25_C_kJ_per_mol": {"ωB97M-V": 0.0, "PBE0-D3(BJ)": 0.2, "r²SCAN-D4": -0.7, "LC-ωPBE-D3(BJ)": 1.8, "CCSD(T)": 1.7, "ωB97M-V in C-PCM": 1.0}, "energy_without_thermal_terms_by_ωB97M-V_kJ_per_mol": 18.4}, "other_saddles_or_held_points": {"about": "These are the structures' own B3LYP-D4 energies, with no thermal terms, above the reactants' complex. None is on the paths above.", "list": [{"between": ["the reactants' complex", "an adduct"], "is_a_saddle": true, "energy_kJ_per_mol": 48.9, "changing_bonds_ang": ["Si–F 2.21"]}, {"between": ["the products' complex", "an adduct"], "is_a_saddle": true, "energy_kJ_per_mol": 87.3, "changing_bonds_ang": ["O–Si 2.20"]}, {"between": ["intermediate 1", "an adduct"], "is_a_saddle": true, "energy_kJ_per_mol": 87.3, "changing_bonds_ang": ["O–Si 1.94", "O–H 1.13", "F–H 1.24"]}]}, "starts_in_the_search": 9609, "series": ["Si–OSi(OH)₃, with OH or F on the centre, in which what changes is the number of F groups on the centre", "Si(OH)–OSi(OH)₃, with OH or OSi(OH)₃ on the centre, in which what changes is the number of OSi(OH)₃ groups on the centre", "Si(OH)₃ bound to another Si through O, in which what changes is the group that leaves", "Si(OH)₃ bound to a glass's dopant through O, in which what changes is the group that leaves", "Si–OSi(OH)₃, with OH or CH₃ on the centre, in which what changes is the number of CH₃ groups on the centre", "M(OH)₃–OM(OH)₃, in which what changes is the element M", "M(OH)₃–OSi(OH)₃, in which what changes is the element M", "Si(OH)₃–OSi(OH)₃ with each etchant"], "structures_ang": {"the separate cluster": ["O -1.557 0.473 2.389", "Si -0.546 -0.387 1.442", "O -1.241 -1.705 0.764", "O 0.661 -0.760 2.476", "O -0.027 0.503 0.187", "Si 0.542 0.548 -1.333", "O -0.601 0.223 -2.450", "O 1.672 -0.627 -1.416", "O 1.112 2.045 -1.658", "H -2.380 0.815 2.008", "H -1.608 -2.391 1.341", "H 1.400 -1.299 2.157", "H -1.300 0.872 -2.620", "H 2.145 -0.771 -2.250", "H 1.728 2.463 -1.038"], "the reactants' complex": ["O 2.720 -0.037 0.917", "Si 1.996 1.328 0.434", "O 3.232 2.293 -0.046", "O 1.179 2.115 1.610", "O 0.983 1.014 -0.808", "Si -0.456 0.948 -1.560", "O -1.619 1.674 -0.680", "O -0.394 1.698 -3.017", "O -0.827 -0.609 -1.869", "O -1.316 1.147 1.950", "F 1.295 -2.100 1.127", "O -1.126 -1.488 1.912", "O 0.921 -2.494 -1.382", "O -2.768 -1.815 -0.316", "H 2.156 -0.872 1.019", "H 3.030 3.214 -0.267", "H 0.263 1.803 1.826", "H -1.619 1.515 0.300", "H -0.300 2.662 -3.032", "H -0.120 -1.315 -1.728", "H -1.263 0.145 2.011", "H -1.919 1.443 2.648", "H -1.708 -1.698 1.146", "H -0.206 -1.729 1.619", "H 1.771 -2.353 -1.825", "H 1.106 -2.376 -0.403", "H -2.870 -2.723 -0.638", "H -2.142 -1.389 -0.947"], "saddle 1": ["O -1.128 2.660 -1.093", "Si -1.348 1.151 -0.496", "O -2.705 0.519 -1.163", "O -1.532 1.197 1.131", "O -0.082 0.208 -0.893", "Si 0.215 -1.356 -1.389", "O -1.317 -1.543 -2.251", "O 1.066 -1.619 -2.811", "O -0.230 -2.601 -0.329", "O 1.684 -0.395 1.820", "F 0.778 1.898 2.094", "O -0.326 -2.052 2.352", "O 1.803 -1.228 -0.458", "O 0.804 3.872 0.392", "H -0.454 3.207 -0.611", "H -2.462 -0.309 -1.653", "H -0.704 1.473 1.614", "H -1.249 -1.353 -3.197", "H -1.138 -1.549 2.516", "H -1.061 -3.022 -0.597", "H 1.347 0.575 1.898", "H 0.948 -0.970 2.181", "H -0.363 -2.294 1.392", "H 2.025 -1.514 -2.726", "H 1.754 -0.739 0.728", "H 2.300 -2.058 -0.402", "H 0.516 4.674 0.853", "H 0.859 3.169 1.097"], "intermediate 1": ["O -0.637 2.965 0.680", "Si -0.446 1.971 -0.602", "O 1.086 2.107 -1.203", "O -1.545 2.444 -1.714", "O -0.680 0.415 -0.200", "Si -0.114 -1.086 -0.682", "O -1.784 -1.585 -0.996", "O 0.279 -1.437 -2.286", "O 0.105 -2.267 0.516", "O 2.138 0.411 2.000", "F 1.243 2.533 2.462", "O -3.034 0.313 -2.448", "O 1.570 -0.485 -0.367", "O 0.783 -1.609 3.081", "H 0.050 2.871 1.389", "H 1.586 1.273 -1.058", "H -2.138 1.714 -2.044", "H -1.852 -2.416 -1.487", "H -2.618 -0.412 -1.900", "H -0.677 -2.830 0.620", "H 1.674 1.482 2.232", "H 1.683 -0.284 2.557", "H -3.946 0.381 -2.127", "H 1.194 -1.234 -2.528", "H 1.927 0.115 1.049", "H 2.271 -1.124 -0.560", "H 1.338 -2.313 3.449", "H 0.543 -1.914 2.168"], "saddle 2": ["O -1.975 -0.363 -2.045", "Si -1.479 -0.863 -0.578", "O -2.240 -0.115 0.668", "O -1.833 -2.452 -0.540", "O 0.138 -0.537 -0.412", "Si 1.170 0.127 1.068", "O 2.055 0.664 2.453", "O -0.005 1.352 1.161", "O 2.452 0.352 0.034", "O -0.349 3.093 -0.955", "F 1.422 -0.479 -2.371", "O -0.843 -3.496 1.731", "O -0.363 1.472 -3.166", "O 0.831 -1.345 1.810", "H -1.462 0.363 -2.496", "H -1.688 0.605 1.044", "H -1.573 -2.930 0.291", "H 2.656 1.402 2.285", "H 0.120 1.912 1.943", "H 2.328 0.158 -0.913", "H 0.390 3.718 -0.909", "H 0.752 -0.560 -1.425", "H -0.217 -2.734 1.813", "H -1.440 -3.416 2.491", "H -0.302 2.110 -2.412", "H 0.415 0.888 -3.056", "H -0.209 2.476 -0.198", "H 1.250 -1.399 2.683"], "the products' complex": ["O -0.682 2.389 -1.168", "Si 0.544 1.421 -1.655", "O 1.289 2.160 -2.914", "O 0.080 -0.010 -2.271", "O 1.524 1.217 -0.353", "Si -0.893 0.631 2.115", "O -1.924 1.232 0.988", "O 0.466 1.541 2.116", "O -1.596 0.804 3.584", "O 1.471 -3.036 -0.654", "F -0.832 -1.774 -0.622", "O -3.195 -0.612 -0.462", "O 3.099 -0.903 -0.223", "O -0.595 -0.945 1.824", "H -1.183 2.091 -0.372", "H 1.604 3.067 -2.792", "H -0.277 -0.701 -1.644", "H -2.493 0.584 0.480", "H 0.971 1.501 1.265", "H -1.083 0.595 4.379", "H 0.568 -2.626 -0.631", "H 2.132 0.419 -0.319", "H -2.370 -1.134 -0.631", "H -3.453 -0.254 -1.325", "H 2.534 -1.713 -0.339", "H 3.467 -0.977 0.670", "H 1.477 -3.683 0.067", "H -0.650 -1.282 0.885"]}, "run_times": ["search by a learned potential (OrbMol-v2) plus a model of solvation (28 atoms): 809 s on 32 vCPUs (AMD EPYC).", "convergence of saddles, with the descents to their ends, by B3LYP-D4 in C-PCM water, in PySCF, 6 runs (28 atoms): 98 to 1,412 s each on 16 vCPUs (AMD EPYC, Intel Xeon).", "relaxation of the lowest candidates by B3LYP-D4 in C-PCM water, in PySCF, 5 runs (28 atoms): 57 to 656 s each on 16 vCPUs (AMD EPYC, Intel Xeon).", "vibrations by B3LYP-D4 in C-PCM water, in PySCF, 5 runs (28 atoms): 455 to 1,102 s each on 32 vCPUs (AMD EPYC).", "def2-TZVPD single points in PySCF, in four functionals in SMD water, and in ωB97M-V also in C-PCM and a vacuum, 8 runs (28 atoms): 576 to 858 s each on 8 vCPUs (AMD EPYC, Intel Xeon).", "search by a learned potential (OrbMol-v2) plus a model of solvation, 3 runs (13 to 15 atoms): 152 to 417 s each on 16 vCPUs (AMD EPYC).", "relaxation of the lowest candidates by B3LYP-D4 in C-PCM water, in PySCF (15 atoms): 308 s on 8 vCPUs (Intel Xeon).", "vibrations by B3LYP-D4 in C-PCM water, in PySCF (15 atoms): 172 s on 16 vCPUs (AMD EPYC).", "relaxation of the lowest candidates by B3LYP-D4 in C-PCM water, in PySCF, 3 runs (3 to 13 atoms): 17 to 125 s each on 4 vCPUs (AMD EPYC).", "vibrations by B3LYP-D4 in C-PCM water, in PySCF, 3 runs (3 to 13 atoms): 7 to 176 s each on 4 vCPUs (AMD EPYC).", "search by a learned potential (OrbMol-v2) plus a model of solvation, 2 runs (3 to 9 atoms): 10 to 208 s each on 4 vCPUs (AMD EPYC).", "def2-TZVPD single points in PySCF, in four functionals in SMD water, and in ωB97M-V also in C-PCM and a vacuum, 4 runs (3 to 15 atoms): 18 to 320 s each on 4 vCPUs (AMD EPYC, Intel Xeon)."]}